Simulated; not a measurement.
{"formula": "Nb2CoIrSn2", "space_group": "Pm", "property": "refractive index and optical absorption", "method": {"name": "r²SCAN by independent particles, moved to HSE06's gap, without excitons, local fields, phonons or spin–orbit coupling", "program": "dft", "known_error": "In our tests on 54 crystals with direct gaps over 1.2 eV, it missed the refractive index measured below the gap by 3% on average, while Abbe numbers were about a quarter too high, and absorption near the edge was often only half the measured."}, "notes": ["If p, d or f levels of Ir form a band edge, spin–orbit coupling mixes them, which can brighten a weak or forbidden transition, though not one that parity forbids, and can shrink the spread between polarisations.", "The onsets share the error of HSE06's gap. In our tests on eight compounds of Cr, Fe, Co or Ni without moments, HSE06's gap was always wider than the measured one, by 0.5 to 2.3 eV, about as much as it lay above plain r²SCAN's.", "The remaining notes are on the crystal's structure and ground state.", "r²SCAN puts the magnetic metals Cr, Fe and Co too low in energy beside many of their compounds, so one that has been made can seem unstable, most of all where that element is among its competing phases.", "In an intermetallic compound, boride, carbide or silicide of a transition metal, the gap in r²SCAN can be too wide as well as too narrow."], "caution": "Some of these results are doubtful; see the notes after them.", "structure": {"cell": {"a": 7.45, "b": 4.292, "c": 14.236, "beta": 99.85}, "sites": [["Nb", "1a", 0, 0, 0], ["Nb", "1a", 0.2431, 0, 0.7512], ["Nb", "1a", 0.4915, 0, 0.5023], ["Nb", "1a", 0.7454, 0, 0.2426], ["Nb", "1b", 0.0027, 0.5, 0.503], ["Nb", "1b", 0.2442, 0.5, 0.243], ["Nb", "1b", 0.499, 0.5, 0.0032], ["Nb", "1b", 0.7554, 0.5, 0.7545], ["Co", "1a", 0.1848, 0, 0.5648], ["Co", "1a", 0.6858, 0, 0.0622], ["Co", "1a", 0.939, 0, 0.8156], ["Co", "1b", 0.1853, 0.5, 0.0608], ["Ir", "1a", 0.4317, 0, 0.3089], ["Ir", "1b", 0.4359, 0.5, 0.815], ["Ir", "1b", 0.6857, 0.5, 0.5658], ["Ir", "1b", 0.9347, 0.5, 0.3092], ["Sn", "1a", 0.1228, 0, 0.3807], ["Sn", "1a", 0.3697, 0, 0.1172], ["Sn", "1a", 0.6352, 0, 0.8799], ["Sn", "1a", 0.8835, 0, 0.6308], ["Sn", "1b", 0.1163, 0.5, 0.8782], ["Sn", "1b", 0.3624, 0.5, 0.6245], ["Sn", "1b", 0.6225, 0.5, 0.3754], ["Sn", "1b", 0.8713, 0.5, 0.1167]], "relaxed_in": "r²SCAN", "starting_structure": "a calculated one from the Open Quantum Materials Database"}, "values": {"refractive_index_at_long_wavelengths": 4.33, "electronic_permittivity": 18.8, "refractive_index_at_589_nm": 6.16, "refractive_index_at_589_nm_by_polarisation": {"along b": 6.12, "at 21° from a": 6.15, "at 31° from c": 6.22}, "birefringence_at_long_wavelengths": 0.027, "birefringence_at_589_nm": 0.092, "abbe_number": null, "onset_of_direct_absorption_at_1_per_μm_eV": 1.8, "onset_above_band_gap_eV": 0.39, "onset_of_direct_absorption_at_10_per_μm_eV": 2.11, "direct_absorption_at_589_nm_per_μm": 9.9, "efficiency_of_an_ideal_solar_cell_0.5_μm_thick_by_direct_absorption_percent": 22.2}, "ground_state": {"method": "r²SCAN", "program": "dft", "energy_above_hull_meV_per_atom": 20, "magnetic_order": "none"}, "notes_on_the_results": {"notes": ["Every transition is moved up by 0.47 eV, which makes the least direct gap 1.43 eV, as in HSE06. The band gap in HSE06 is 1.40 eV, and without phonons nothing is absorbed between the two.", "The transition across r²SCAN's least direct gap, at Γ, is weak: its Kane energy 2|p|²/m is 0.02 eV, as a mean over polarisations. That is summed over the 2 transitions within about 0.03 eV of the lowest. The first transition at that point whose mean Kane energy is 1 eV or more lies 0.59 eV higher.", "Direct absorption that is under 1 per μm, but can still matter in a thick piece, begins at the least direct gap of 1.43 eV.", "Some polarisation reaches 1 per μm at 1.68 eV, and at 1.87 eV all of them do, a spread of 0.19 eV. The first polarisation lies at 7° from c and the last perpendicular to the bc plane, 82° apart.", "Up to 8 eV, the mean ε₂, smoothed by 0.1 eV, has a peak of 45 at 2.6 eV.", "Light of 589 nm lies above the direct gap, so the index there is the real part of a complex one, which we haven't tested and which can change fast with the wavelength. The mean index rises by 1.3182 from 656 to 486 nm, for an Abbe number of 3.9, which doesn't count, since the crystal absorbs at or near those wavelengths.", "Sunlight (AM1.5G) offers 32.8 mA/cm² above the band gap of 1.40 eV, of which a film 500 nm thick on a mirror, with no reflection at its front, absorbs 22.0. With only the radiative loss of a perfect absorber with that gap, a film's efficiency would be 22.2%.", "Spin–orbit coupling, which is left out, narrows the least direct gap by 0.09 eV, and may move the onsets by as much."]}, "run_times": {"this_property": ["HSE06 single point with band energies (24 atoms, 40 k-points, bands at 4 k-points): 85 s on 32 vCPUs (AMD EPYC).", "r²SCAN single point with independent-particle optics (24 atoms, 64 k-points, 344 bands, k·p interpolation between the k-points): 2.2 min on 16 vCPUs (AMD EPYC).", "r²SCAN single point with independent-particle optics (24 atoms, 64 k-points, 1 k-point for the optics, 113 empty bands): 68 s on 16 vCPUs (AMD EPYC).", "Together these used 99 vCPU-minutes."]}}